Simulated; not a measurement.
{"molecule": "W(CO)5(NMe3)", "what": "The cross section and rate for the ionisation of pentacarbonyl(trimethylamine)tungsten by electrons, with its polarisability, in the gas", "formula": "C8H9NO5W", "ligands": {"CO": "carbonyl", "NMe3": "trimethylamine"}, "about": "Each species is calculated as one molecule in vacuum, in its lowest form found. Molecules are chosen to fill series, and some have never been made.", "series": ["The ions of W(CO)5L (L neutral), in the gas"], "method": {"structure": "The lowest form found of the neutral, a singlet, from starts that the learned potential OrbMol-v2 proposed. It was relaxed in ωB97X-D3(BJ), in PySCF.", "cross_section": "The binary-encounter-Bethe (BEB) model of Kim and Rudd (Phys. Rev. A 50, 3954), a formula with no fitted constant, on the binding and kinetic energies of Hartree–Fock orbitals from PySCF 2.15.1. Those are in def2-TZVP. The level with the largest share (100%) of the orbital that ωB97X-D3(BJ)'s ion lacks is moved to ωB97M-V's vertical ionisation energy, as is any that lies above that, and the others keep Hartree–Fock's energies, which are often too deep. The rates depend strongly on those levels, so they're rougher than the peak. It's the total over all the ions that a collision gives, but leaves out excitation followed by autoionisation. Orbitals of like energies are listed together. Atoms beyond Ne have that basis uncontracted, and SBKJC core potentials, after Huo and Kim (Chem. Phys. Lett. 319, 576). Ionisation from those cores is left out.", "on_G₀W₀'s_levels": "The same sum, on ωB97X-D3(BJ)'s orbitals in that basis, with their binding energies from PySCF's G₀W₀ (density-fitted, by analytic continuation), and with no level moved. Each estimates a band of the photoelectron spectrum, without spin–orbit coupling, though beyond about 20 eV a real band often breaks up into satellites. Levels that DFT puts deeper than 40 eV only keep DFT's energies, and are marked so. A level's make-up is Löwdin's, in the free atoms' orbitals.", "dipole_and_polarisability": "ωB97M-V without its VV10 term, in PySCF, with all electrons in x2c-TZVPPall and diffuse functions. The polarisability is the electronic part alone, from the dipole in small static fields."}, "checks_against_measurements": ["On 1 measured peak cross section of a transition metal's compound, BEB on Hartree–Fock's levels is off by 0.30 Å² (2.0%), but that is too few to judge. BEB on G₀W₀'s levels is off by 9.7%.", "The rates, and the cross sections away from the peak, aren't checked.", "On 23 measured first photoelectron bands of transition metals' compounds (mostly closed shells), G₀W₀ is off by a mean of 0.25 eV (2.6%) and at most 0.7 eV, which passes the limit of 5% that was set beforehand. Their deeper levels aren't checked.", "On 16 measured polarisabilities (of hydrides, halides, three metallocenes and OsO4), ωB97M-V is off by a mean of 0.31 Å³ (3.6%), which passes the limit of 6% that was set beforehand, as do its trends. It had no case like this one, so this counts as unchecked."], "doubts": ["Some of these results are doubtful; see the notes after them."], "vertical_ionisation_energy_eV": {"ωB97M-V": 7.25, "PBE0-D3(BJ)": 7.56, "r²SCAN-D4": 7.67, "B2GP-PLYP-D3(BJ)": 7.64}, "Hartree–Fock_orbitals_[binding_eV,kinetic_eV,electrons]": [[7.8, 40.6, 4, "moved to the ionisation energy"], [8.2, 39.4, 2], [12.4, 42.2, 2], [14.8, 36.2, 4], [15.3, 30.9, 2], [15.6, 49.7, 4], [16.1, 37.2, 4], [16.3, 49.1, 6], [17.0, 53.6, 4], [17.3, 49.9, 12], [17.6, 47.0, 2], [18.5, 31.4, 4], [18.6, 41.9, 2], [19.5, 39.6, 2], [20.8, 66.8, 2], [21.6, 69.4, 6], [22.5, 55.0, 2], [23.4, 38.5, 2], [27.1, 36.7, 4], [34.9, 46.2, 2], [39.5, 76.7, 2], [40.7, 77.3, 8], [52.3, 48.8, 6], [92.2, 36.3, 2], [308.5, 436.1, 16], [425.4, 602.0, 2], [561.5, 794.4, 10]], "BEB_cross_section_Å²": {"8 eV": 0.357, "10 eV": 1.69, "12 eV": 2.91, "15 eV": 4.55, "20 eV": 8.92, "30 eV": 17.7, "50 eV": 25.7, "70 eV": 28.1, "100 eV": 28.2, "200 eV": 23.4, "500 eV": 14.3, "1000 eV": 8.78}, "its_peak": {"eV": 84, "Å²": 28.5}, "BEB_rate_coefficient_for_Maxwellian_electrons_m³_per_s": {"kT = 2 eV": {"value": 1.7e-15, "with_the_methods'_highest_and_lowest_ionisation_energies": [1.4e-15, 1.7e-15]}, "kT = 3 eV": {"value": 8.5e-15, "with_the_methods'_highest_and_lowest_ionisation_energies": [7.4e-15, 8.5e-15]}, "kT = 5 eV": {"value": 4.1e-14, "with_the_methods'_highest_and_lowest_ionisation_energies": [3.7e-14, 4.1e-14]}, "kT = 10 eV": {"value": 1.9e-13, "with_the_methods'_highest_and_lowest_ionisation_energies": [1.8e-13, 1.9e-13]}}, "on_G₀W₀'s_levels": {"G₀W₀_levels_[binding_eV,kinetic_eV,electrons,make-up]": [[7.3, 43.8, 4, "61% W 5d, 23% O 2p"], [7.8, 43.1, 2, "59% W 5d, 26% O 2p"], [11.1, 43.6, 2, "54% N 2p, 21% H 1s"], [13.5, 41.6, 4, "43% C 2p, 20% H 1s"], [13.7, 47.8, 2, "34% C 2p, 23% O 2p"], [13.8, 41.9, 2, "42% C 2p, 21% H 1s"], [14.0, 52.2, 2, "32% O 2p, 22% C 2p"], [14.1, 37.3, 2, "48% C 2p, 30% H 1s"], [14.5, 46.4, 2, "44% O 2p, 38% C 2p"], [14.6, 43.8, 4, "42% C 2p, 36% O 2p"], [14.9, 38.3, 2, "49% C 2p, 23% O 2p"], [15.2, 53.1, 10, "62% O 2p, 29% C 2p"], [15.3, 49.1, 6, "50% O 2p, 32% C 2p"], [15.6, 48.0, 2, "56% O 2p, 35% C 2p"], [15.9, 53.0, 2, "42% O 2p, 22% C 2p"], [17.0, 32.2, 4, "48% C 2p, 22% H 1s"], [17.4, 34.5, 2, "42% C 2p"], [17.6, 66.0, 2, "46% O 2p, 21% C 2s"], [18.3, 69.2, 6, "53% O 2p"], [18.9, 50.6, 2, "29% C 2s, 22% O 2p"], [20.9, 39.4, 2, "35% H 1s, 24% C 2s"], [23.9, 37.8, 4, "47% C 2s, 30% H 1s"], [29.8, 47.1, 2, "43% N 2s, 25% C 2s"], [33.1, 77.9, 2, "58% O 2s"], [34.1, 78.4, 8, "58% O 2s"], [47.2, 49.1, 6, "96% W 5p", "DFT's"], [82.7, 37.0, 2, "93% W 5s", "DFT's"], [282.0, 435.4, 16, "99% C 1s", "DFT's"], [394.2, 601.5, 2, "100% N 1s", "DFT's"], [524.8, 793.7, 10, "100% O 1s", "DFT's"]], "BEB_cross_section_Å²": {"8 eV": 0.346, "10 eV": 1.67, "12 eV": 2.92, "15 eV": 5.01, "20 eV": 11.5, "30 eV": 21.6, "50 eV": 30.5, "70 eV": 33.0, "100 eV": 32.7, "200 eV": 26.8, "500 eV": 16.2, "1000 eV": 9.94}, "its_peak": {"eV": 80, "Å²": 33.2}, "BEB_rate_coefficient_for_Maxwellian_electrons_m³_per_s": {"kT = 2 eV": 1.8e-15, "kT = 3 eV": 9.4e-15, "kT = 5 eV": 4.8e-14, "kT = 10 eV": 2.3e-13}, "agreement": "Its first level, at 7.32 eV, is within 1% of ωB97M-V's vertical ionisation energy without its spin–orbit shift. Its peak is 17% above that on Hartree–Fock's levels, and its rate at kT = 3 eV is 10% above theirs."}, "in_ωB97M-V": {"dipole_moment_D": 6.58, "mean_polarisability_Å³": 25.9}, "atoms_in_ωB97X-D3(BJ)_Å": "W 0.000 0.000 0.000; C -1.200 -1.118 -1.114; O -1.896 -1.774 -1.760; C -1.668 0.606 1.033; O -2.638 0.910 1.563; C 0.214 -1.600 1.271; O 0.295 -2.520 1.950; C 1.555 -0.677 -1.158; O 2.373 -1.089 -1.848; C -0.301 1.526 -1.341; O -0.505 2.339 -2.123; C 1.707 2.612 0.770; N 1.459 1.285 1.367; C 0.873 1.477 2.709; C 2.756 0.596 1.525; H 2.152 2.490 -0.226; H 2.395 3.204 1.402; H 0.758 3.154 0.670; H 0.662 0.500 3.164; H -0.067 2.037 2.626; H 1.567 2.037 3.361; H 2.597 -0.399 1.961; H 3.426 1.175 2.186; H 3.237 0.479 0.546", "notes_on_the_results": {"doubts": ["ωB97M-V lies 0.31 eV outside the other functionals' range for the vertical ionisation energy, so the main value is unsure. In smaller compounds of transition metals where it did so, CCSD(T) usually lay towards the others."]}, "run_times": ["ωB97X-D3(BJ) relaxations of a neutral species, with its vibrations, and its single points in four functionals and with spin–orbit coupling, and its ions at that structure, its Hartree–Fock orbitals and its dipole in small fields, in PySCF (24 atoms): 3,628 s on 16 vCPUs (Intel Xeon).", "ωB97X-D3(BJ) single points of a neutral and its cation, with the neutral's Hartree–Fock orbitals and G0W0 levels, in PySCF (24 atoms): 778 s on 32 vCPUs (Intel Xeon)."]}